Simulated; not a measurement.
{"formula": "Sr7Pd2Ag2", "space_group": "Imm2", "property": "optical response and colour of a metal", "method": {"name": "r²SCAN", "program": "dft", "known_error": "In our tests on 21 metals, its reflectance near 633 nm missed the measured one by 4 percentage points in the median, but by 19 to 28 in copper, TiN and AuAl₂, and in an earlier test by 38 in VN."}, "notes": ["The spectrum is that of independent particles, without local fields or spin–orbit coupling. The free electrons' damping isn't calculated, but taken as 0.1 eV. The transitions between bands are smeared by 0.1 eV, and their lifetimes, which would smooth peaks and dips, are left out.", "A reflectance is a flat surface's at normal incidence, and the colour is that of its mirror reflection in daylight. They and ε are means over polarisations. The film is free-standing and has that mean ε, and the sunlight is AM1.5G. The sphere is far smaller than the wavelength, and a value for a range is a mean over photon energy.", "The lowest plasmon is taken as the first energy at which ε₁ rises through zero with an ε₂ under 2, or under 5 if that zero is sharp. The strongest peak of energy loss can lie far higher."], "values": {"unscreened_plasma_energy_of_free_electrons_eV": 2.67, "least_unscreened_plasma_energy_over_polarisations_eV": 2.58, "polarisation_of_plasmon_and_onset": "none, as they are those of the mean ε", "lowest_plasmon_eV": 6.42, "interband_onset_eV": null, "reflectance_percent": {"450 nm": 45, "550 nm": 57, "633 nm": 64, "650 nm": 65}, "permittivity_at_633_nm": {"ε1": -7.6, "ε2": 7.9}, "interband_ε2": {"0.5 eV": 45, "0.75 eV": 36, "1 eV": 33, "1.25 eV": 27, "1.5 eV": 17, "2 eV": 7.4, "3 eV": 4.9, "5 eV": 2.3}, "plasmonic_quality_−ε1/ε2_at_633_nm": 0.96, "colour_CIELAB": {"L*": 80, "a*": 5, "b*": 12, "C*": 13}, "sunlight_absorbed_by_an_opaque_piece_percent": 39, "daylight_through_a_10_nm_film_percent": 52, "width_of_hyperbolic_range_eV": 0.0, "absorption_of_a_small_sphere_in_water_um2_per_um3": {"400 to 700 nm": 42, "700 to 1350 nm": 6.3}, "mean_interband_ε2_from_800_to_2500_nm": 31}, "structure": {"cell": {"a": 4.417, "b": 16.748, "c": 10.357}, "sites": [["Sr", "2a", 0, 0, 0], ["Sr", "4d", 0, 0.1183, 0.4059], ["Sr", "4d", 0, 0.312, 0.6124], ["Sr", "4d", 0, 0.3616, 0.2467], ["Pd", "4d", 0, 0.2395, 0.9118], ["Ag", "2a", 0, 0, 0.6673], ["Ag", "2b", 0, 0.5, 0.7341]], "relaxed_in": "r²SCAN", "starting_structure": "a calculated one from the Alexandria database"}, "ground_state": {"method": "r²SCAN", "program": "dft", "energy_above_hull_meV_per_atom": 42, "magnetic_order": "none"}, "notes_on_the_results": {"notes": ["The free electrons' plasma energy is 2.67 eV (2.7 along a, 2.6 along b and 2.8 along c). With the transitions between bands, the lowest plasmon lies at 6.42 eV, where the mean ε₁ rises through zero and ε₂, with the free electrons' part, is 1.7. By axis, the lowest plasmons are: 6.49 eV (a zero at 4.98 eV is too damped) along a, 5.68 eV along b and 5.67 eV (a zero at 0.60 eV is too damped) along c.", "The mean ε₂ of the transitions between bands is already over 1 at 0.3 eV, the lowest energy that is looked at, so no onset is given. A clear window, in which it stays under 1 just above the plasmon, is looked for only where the plasmon lies under 5 eV.", "At 633 nm, by axis, ε is −5.4 + 7.8i along a, −8.1 + 7.7i along b and −9.3 + 8.2i along c. Depending on the polarisation, it reflects 57% along a, 66% along b and 69% along c, a contrast of 11 points by the unrounded values.", "Between 0.5 and 5 eV, a small sphere of it in water absorbs with its most prominent peak at 4.08 eV, where its cross-section for each volume is 100 μm² per μm³ and ε is −1.8 + 3.1i for the polarisation that absorbs most. The sphere's plasmon needs ε₁ near −3.5 and a small ε₂.", "From 0.60 eV to 1.00 eV, ε₁ is negative for one polarisation and positive for another, and that is the widest of several such stretches. But to count as hyperbolic it has to be larger in size than ε₂ in both, and no such range is 0.05 eV wide. Within that stretch it comes nearest at 0.92 eV, where ε is −2.8 + 35i along a, −5.5 + 29i along b and 1.9 + 35i along c."]}, "run_times": {"this_property": ["r²SCAN single point with independent-particle optics (11 atoms, 192 k-points, 96-point k-mesh for the optics, 221 bands, k·p interpolation between the k-points): 3.8 min on 4 vCPUs (AMD EPYC)."]}}